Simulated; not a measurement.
{"formula": "MgNb2Co3Bi3", "space_group": "Cc", "property": "Bader charges", "method": {"name": "r²SCAN, with Bader's analysis of the density", "program": "our DFT code", "known_error": "In our tests on over 100 crystals, our DFT code's and VASP's mean charges of an element differed by 0.01 e in the median, and by about 0.3 e at most, in perchlorates, where our DFT code's match a calculation with all the electrons."}, "notes": ["Sites are numbered by element in the order of the structure's list, and are given only where an element's atoms differ by 0.05 e or more.", "A Bader charge is not an oxidation state: in a salt it's usually smaller, and in an alloy it also counts how the atoms share the space.", "Our own script averages the atoms' charges, and gives any maximum of the density on a bond between two like atoms of a non-metal or metalloid to those atoms.", "The values leave out spin–orbit coupling.", "The remaining notes are on the crystal's structure and ground state.", "r²SCAN puts the magnetic metals Cr, Fe and Co too low in energy beside many of their compounds, so one that has been made can seem unstable, most of all where that element is among its competing phases."], "caution": "The crystal's structure or ground state is in some doubt; see the notes after the results.", "structure": {"cell": {"a": 7.438, "b": 12.885, "c": 7.434, "beta": 109.5}, "sites": [["Mg", "4a", 0, 0.0861, 0], ["Nb", "4a", 0.0004, 0.2514, 0.4909], ["Nb", "4a", 0.4909, 0.0837, 0.4914], ["Co", "4a", 0.1018, 0.4162, 0.3603], ["Co", "4a", 0.1279, 0.2602, 0.8598], ["Co", "4a", 0.138, 0.0952, 0.385], ["Bi", "4a", 0.2348, 0.0811, 0.75], ["Bi", "4a", 0.2504, 0.254, 0.2387], ["Bi", "4a", 0.2559, 0.4223, 0.7422]], "relaxed_in": "r²SCAN", "starting_structure": "a calculated one from the Open Quantum Materials Database"}, "values": {"mean_charges_e": {"Mg": 1.59, "Nb": 1.09, "Co": -0.8, "Bi": -0.46}, "charges_of_unlike_sites_e": {"Co1": -0.78, "Co2": -0.78, "Co3": -0.84}, "mean_basin_volumes_Å3": {"Mg": 6.1, "Nb": 16.1, "Co": 16.0, "Bi": 27.2}}, "ground_state": {"method": "r²SCAN", "program": "our DFT code", "energy_above_hull_meV_per_atom": 68, "magnetic_order": "none"}, "notes_on_the_results": {"notes": ["The remaining notes are on the crystal's structure and ground state.", "Spin–orbit coupling narrows the gap in r²SCAN little, if at all. In our tests on such compounds of Pb, Bi or Po, that gap was typically 20 to 30% narrower than HSE06's, which may itself be too wide."]}, "run_times": {"this_property": ["Our DFT code, r²SCAN single point with Bader charges (18 atoms, 5×5×5 k-mesh): 41 s on 16 vCPUs (AMD EPYC)."]}}